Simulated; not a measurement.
{"material": "TaN on Si(110)", "family": "metallic compounds on silicon and germanium", "design": {"semiconductor": "Si", "face": "(110)", "contact": "TaN"}, "name": "TaN on Si(110)", "semiconductor": "Si", "semiconductor_face": "(110)", "contact": "TaN", "contact_structure": "rock salt", "contact_space_group": "Fm-3m", "spin": "none, so any magnetic order is left out", "terminating_element": null, "segregated_element": null, "method": "Periodic cells of alternating semiconductor and contact, each with two interfaces and its own orientation of the contact, which takes the strain. The learned potential PET-MAD chose each cell's endings and arrangement. Our DFT code then relaxed all but the semiconductor's middle in r²SCAN (PAW, 480 eV). A barrier joins r²SCAN's Fermi level to the bulk's HSE06 band edges through the electrostatic potential in that middle, with spin–orbit coupling in the valence edge. It and the interface energy are means of the cell's two interfaces. The interface energy is against the bulk semiconductor and a bulk supercell of the strained contact that is free to distort, at the chemical potentials given, which are in the middle of any range that is left free, and against the pure element for any added atoms. That supercell has the area in which the cell was searched, and is at least 8 Å thick. The interface energy with no reservoir has each cell at the potentials that favour it least, of those that the two crystals allow. A relaxation has settled once its forces are under 0.12 eV/Å and the next step promises under 0.03 eV, or once they are under 0.35 eV/Å and two steps have gained under 0.03 eV.", "check_against_measurements": {"summary": "This method failed its comparison with measurements on such contacts. Against published barriers of 12 compound contacts on Si and Ge, half of them sputtered nitrides and most with one reading, it was 0.30 eV off (root mean square). The difference between two contacts was 0.36 eV off, which is worse than the 0.26 eV of predicting none, and had the right sign in only 7 of 18 pairs that differ by 0.2 eV or more. Three of the nitrides, including the worst miss, had an amorphous layer at the interface, which the calculation lacks, but it fails without them too. SiGe and interface energies are unchecked. So these values are this method's, and aren't known to be a real contact's.", "properties": {}}, "notes": ["every interface is clean and at 0 K; the search lets the outer 3 to 4 Å of each crystal mix, which for a reactive metal can take up most or all of the contact, as that may be only 11 Å thick", "the search is short and can miss the lowest arrangement, and the barriers have no image lowering or band bending", "the k-mesh is shifted to leave out the zone's centre, so states at a band's very edge aren't sampled; a negative barrier means that the Fermi level lies in the band, and its size is rough", "VASP supplied the band edges' small steps from the k-mesh to the true extrema, and the spin–orbit shift"], "caution": "Some of these results are doubtful; see the notes after them.", "electron_barrier_eV": 0.32, "hole_barrier_eV": 0.8, "hse06_band_gap_eV": 1.12, "interface_energy_J_per_m2": 0.55, "interface_energy_with_no_reservoir_J_per_m2": 1.57, "values_are": "means over the cells", "cells_without_a_result": 0, "barrier_standard_error_eV": 0.14, "barrier_standard_error_is": "from these cells' scatter", "chemical_potentials_against_the_elements_eV": {"Si": 0.0, "Ta": -0.96, "N": -0.96}, "cells": [{"contact_face": "(111)", "contact_strains_percent": [1.0, -1.0], "area_angstrom2": 83.7, "formula": "N61Si114Ta50", "electron_barrier_eV": 0.05, "hole_barrier_eV": 1.07, "interface_energy_J_per_m2": 0.54, "rough_electron_barriers_at_the_semiconductors_upper_and_lower_faces_from_the_field_in_its_middle_eV": [0.12, -0.03], "k_mesh": [6, 2, 1], "largest_force_eV_per_angstrom": 0.207, "relaxation_settled": false, "thickest_mixed_layer_angstrom": 1.3, "contact_atoms": 111, "contact_atoms_over_3.6_angstrom_from_the_semiconductors": 69, "structure_from_the_learned_potential": {"lattice_angstrom": [[0.0, 5.44, 0.0], [-15.386, 0.0, 0.0], [5.266, -2.284, 40.858]], "species": ["N", "N", "N", "N", "N", "N", "N", "N", "N", "N", "Ta", "Ta", "Ta", "Ta", "Ta", "Ta", "Ta", "Ta", "Ta", "Ta", "N", "N", "N", "N", "N", "N", "N", "N", "N", "N", "Si", "Si", "Si", "Si", "Si", "Si", "Si", "Si", "Si", "Si", "Si", "Si", "Si", "Si", "Si", "Si", "Si", "Si", "Si", "Si", "Si", "Si", "Si", "Si", "Si", "Si", "Si", "Si", "Si", "Si", "Si", "Si", "Si", "Si", "Si", "Si", "Si", "Si", "Si", "Si", "Si", "Si", "Si", "Si", "Si", "Si", "Si", "Si", "Si", "Si", "Si", "Si", "Si", "Si", "Si", "Si", "Si", "Si", "Si", "Si", "Si", "Si", "Si", "Si", "Si", "Si", "Si", "Si", "Si", "Si", "Si", "Si", "Si", "Si", "Si", "Si", "Si", "Si", "Si", "Si", "Si", "Si", "Si", "Si", "Si", "Si", "Si", "Si", "Si", "Si", "Si", "Si", "Si", "Si", "Si", "Si", "Si", "Si", "Si", "Si", "Si", "Si", "Si", "Si", "Si", "N", "Si", "Si", "Si", "Si", "Si", "Si", "Si", "Si", "Si", "N", "N", "N", "N", "N", "N", "N", "N", "N", "N", "Ta", "Ta", "Ta", "Ta", "Ta", "Ta", "Ta", "Ta", "Ta", "Ta", "N", "N", "N", "N", "N", "N", "N", "N", "N", "N", "Ta", "Ta", "Ta", "Ta", "Ta", "Ta", "Ta", "Ta", "Ta", "Ta", "N", "N", "N", "N", "N", "N", "N", "N", "N", "N", "Ta", "Ta", "Ta", "Ta", "Ta", "Ta", "Ta", "Ta", "Ta", "Ta", "N", "N", "N", "N", "N", "N", "N", "N", "N", "N", "Ta", "Ta", "Ta", "Ta", "Ta", "Ta", "Ta", "Ta", "Ta", "Ta"], "cartesian_positions_angstrom": [[-7.496, 0.542, -15.848], [-9.066, 2.984, -15.732], [-4.385, 0.432, -15.774], [-5.914, 2.935, -15.705], [-13.589, 0.487, -15.659], [-1.309, 0.473, -15.636], [-10.566, 0.552, -15.672], [-2.887, 2.887, -15.544], [-12.121, 2.988, -15.462], [-15.143, 2.94, -15.501], [-7.531, 4.054, -14.707], [-4.41, 3.97, -14.509], [-10.523, 4.07, -14.445], [-1.369, 3.991, -14.377], [-13.634, 4.057, -14.35], [-5.941, 1.025, -14.398], [-2.886, 1.033, -14.254], [-8.936, 1.216, -14.33], [-12.075, 1.132, -14.211], [-15.164, 1.086, -14.192], [-7.387, 2.232, -13.429], [-4.476, 2.012, -13.292], [-6.03, 4.715, -13.327], [-10.431, 2.185, -13.224], [-1.399, 2.078, -13.169], [-13.616, 2.13, -13.146], [-8.953, 4.954, -13.236], [-15.207, 4.823, -13.046], [-12.021, 4.869, -13.068], [-2.996, 4.778, -13.09], [-6.705, 3.419, -12.27], [-4.823, 2.442, -11.6], [-10.144, 2.693, -11.549], [-8.589, 4.382, -11.583], [-1.563, 2.615, -11.492], [-13.559, 2.664, -11.466], [-15.268, 4.168, -11.416], [-3.282, 4.141, -11.469], [-11.864, 4.205, -11.442], [-5.642, 1.231, -9.738], [-7.81, 0.148, -9.721], [-9.746, 1.447, -9.6], [-1.834, 1.347, -9.546], [-13.487, 1.385, -9.522], [-15.344, 5.437, -9.488], [-3.702, 5.384, -9.55], [-11.608, 0.038, -9.519], [-5.767, 2.691, -7.822], [-7.687, 4.122, -7.815], [-1.886, 2.704, -7.639], [-9.637, 2.795, -7.69], [-13.46, 2.745, -7.623], [-11.562, 4.107, -7.628], [-15.374, 4.066, -7.607], [-3.815, 4.013, -7.669], [-13.458, 1.355, -5.742], [-9.591, 1.377, -5.79], [-5.78, 1.379, -5.82], [-1.93, 1.332, -5.746], [-11.526, 0.034, -5.737], [-7.68, -0.013, -5.814], [-3.867, -0.009, -5.779], [0.003, 0.014, -5.731], [-11.539, 4.08, -3.846], [-7.693, 4.08, -3.846], [-3.846, 4.08, -3.846], [0.0, 4.08, -3.846], [-9.616, 2.72, -3.846], [-5.77, 2.72, -3.846], [-1.923, 2.72, -3.846], [-13.462, 2.72, -3.846], [-9.616, 1.36, -1.923], [-5.77, 1.36, -1.923], [-1.923, 1.36, -1.923], [-13.462, 1.36, -1.923], [-7.693, 0.0, -1.923], [-3.846, 0.0, -1.923], [0.0, 0.0, -1.923], [-11.539, 0.0, -1.923], [-7.693, 4.08, 0.0], [-3.846, 4.08, 0.0], [0.0, 4.08, 0.0], [-11.539, 4.08, 0.0], [-5.77, 2.72, 0.0], [-1.923, 2.72, 0.0], [-13.462, 2.72, 0.0], [-9.616, 2.72, 0.0], [-5.77, 1.36, 1.923], [-1.923, 1.36, 1.923], [-13.462, 1.36, 1.923], [-9.616, 1.36, 1.923], [-3.846, 0.0, 1.923], [0.0, 0.0, 1.923], [-11.539, 0.0, 1.923], [-7.693, 0.0, 1.923], [-3.846, 4.08, 3.846], [0.0, 4.08, 3.846], [-11.539, 4.08, 3.846], [-7.693, 4.08, 3.846], [-1.923, 2.72, 3.846], [-13.462, 2.72, 3.846], [-9.616, 2.72, 3.846], [-5.77, 2.72, 3.846], [-1.922, 1.34, 5.74], [-13.446, 1.359, 5.774], [-9.624, 1.376, 5.815], [-5.791, 1.352, 5.761], [0.01, 0.007, 5.75], [-11.529, -0.011, 5.797], [-7.717, -0.006, 5.781], [-3.858, 0.009, 5.744], [-3.843, 4.051, 7.621], [-15.391, 4.056, 7.637], [-1.924, 2.71, 7.634], [-5.781, 2.731, 7.666], [-13.46, 2.729, 7.696], [-7.717, 4.082, 7.718], [-11.536, 4.096, 7.761], [-9.632, 2.702, 7.802], [-3.822, 5.413, 9.509], [-0.044, 5.418, 9.532], [-5.719, 1.321, 9.541], [-1.933, 1.338, 9.532], [-13.53, 1.331, 9.588], [-7.672, 0.03, 9.629], [-11.6, 0.017, 9.714], [-9.627, 1.38, 9.807], [-3.746, 4.064, 11.412], [-0.087, 4.069, 11.441], [-7.349, 4.034, 11.456], [-5.542, 2.637, 11.454], [-1.923, 2.675, 11.45], [-13.656, 2.644, 11.526], [-11.952, 4.185, 11.697], [-9.204, 2.714, 11.791], [-10.391, 3.826, 12.395], [-0.3, 5.32, 13.384], [-7.023, 5.235, 13.4], [-3.713, 5.296, 13.366], [-2.021, 1.393, 13.399], [-5.394, 1.399, 13.428], [-14.058, 1.52, 13.544], [-8.718, 1.303, 13.569], [-12.528, 5.345, 13.644], [-10.264, 5.043, 13.659], [-0.54, 4.658, 15.003], [-6.851, 4.581, 15.023], [-3.712, 4.626, 15.001], [-2.122, 1.923, 15.084], [-5.298, 1.909, 15.116], [-12.919, 4.598, 15.199], [-14.413, 1.956, 15.214], [-8.397, 1.835, 15.234], [-9.897, 4.527, 15.293], [-11.416, 1.851, 15.453], [-3.696, 2.908, 16.107], [-0.633, 2.97, 16.195], [-6.807, 2.908, 16.232], [-9.909, 2.767, 16.302], [-12.9, 2.883, 16.297], [-2.12, 5.439, 16.296], [-5.295, 5.43, 16.322], [-14.478, 5.476, 16.422], [-8.265, 5.39, 16.436], [-11.434, 0.02, 16.527], [-3.7, 1.039, 17.358], [-0.682, 1.126, 17.468], [-6.781, 1.088, 17.542], [-5.188, 3.538, 17.568], [-2.238, 3.602, 17.62], [-9.818, 0.934, 17.577], [-8.381, 3.554, 17.729], [-14.472, 3.567, 17.655], [-12.979, 1.088, 17.637], [-11.369, 3.548, 17.76], [-6.726, 4.605, 18.663], [-5.186, 1.718, 18.773], [-9.905, 4.64, 18.922], [-8.354, 1.712, 18.88], [-12.953, 4.636, 18.778], [-11.351, 1.698, 18.897], [-0.64, 4.66, 18.639], [-14.559, 1.734, 18.84], [-3.769, 4.697, 18.73], [-2.25, 1.752, 18.774], [-5.351, 0.081, 20.131], [-3.736, 2.761, 20.077], [-8.204, -0.049, 20.083], [-6.8, 2.718, 20.13], [-11.492, 0.034, 20.221], [-9.845, 2.671, 20.18], [-14.541, 0.046, 20.111], [-12.95, 2.692, 20.162], [-2.105, 0.026, 20.022], [-0.688, 2.798, 20.118], [-8.41, 3.748, 21.439], [-6.866, 0.82, 21.552], [-11.332, 3.712, 21.417], [-9.802, 0.74, 21.458], [-14.448, 3.794, 21.397], [-13.008, 0.79, 21.555], [-2.276, 3.798, 21.352], [-0.677, 0.852, 21.495], [-5.233, 3.754, 21.33], [-3.679, 0.791, 21.354], [-6.814, 4.325, 22.749], [-5.243, 1.887, 22.521], [-9.907, 4.4, 22.904], [-8.397, 1.928, 22.682], [-12.865, 4.312, 22.801], [-11.352, 1.838, 22.608], [-0.662, 4.375, 22.702], [-14.503, 1.957, 22.604], [-3.848, 4.476, 22.781], [-2.284, 1.986, 22.549], [-9.899, 2.557, 24.177], [-8.314, 0.035, 23.944], [-12.921, 2.511, 24.093], [-11.453, 0.046, 23.989], [-0.686, 2.567, 23.977], [-14.474, 0.008, 23.809], [-3.828, 2.628, 24.023], [-2.207, 0.062, 23.767], [-6.789, 2.55, 24.096], [-5.403, 0.085, 23.91]]}, "structure_relaxed_in_r2scan": {"lattice_angstrom": [[0.0, 5.44, 0.0], [-15.386, 0.0, 0.0], [5.19, -2.073, 40.805]], "species": ["N", "N", "N", "N", "N", "N", "N", "N", "N", "N", "Ta", "Ta", "Ta", "Ta", "Ta", "Ta", "Ta", "Ta", "Ta", "Ta", "N", "N", "N", "N", "N", "N", "N", "N", "N", "N", "Si", "Si", "Si", "Si", "Si", "Si", "Si", "Si", "Si", "Si", "Si", "Si", "Si", "Si", "Si", "Si", "Si", "Si", "Si", "Si", "Si", "Si", "Si", "Si", "Si", "Si", "Si", "Si", "Si", "Si", "Si", "Si", "Si", "Si", "Si", "Si", "Si", "Si", "Si", "Si", "Si", "Si", "Si", "Si", "Si", "Si", "Si", "Si", "Si", "Si", "Si", "Si", "Si", "Si", "Si", "Si", "Si", "Si", "Si", "Si", "Si", "Si", "Si", "Si", "Si", "Si", "Si", "Si", "Si", "Si", "Si", "Si", "Si", "Si", "Si", "Si", "Si", "Si", "Si", "Si", "Si", "Si", "Si", "Si", "Si", "Si", "Si", "Si", "Si", "Si", "Si", "Si", "Si", "Si", "Si", "Si", "Si", "Si", "Si", "Si", "Si", "Si", "Si", "Si", "Si", "N", "Si", "Si", "Si", "Si", "Si", "Si", "Si", "Si", "Si", "N", "N", "N", "N", "N", "N", "N", "N", "N", "N", "Ta", "Ta", "Ta", "Ta", "Ta", "Ta", "Ta", "Ta", "Ta", "Ta", "N", "N", "N", "N", "N", "N", "N", "N", "N", "N", "Ta", "Ta", "Ta", "Ta", "Ta", "Ta", "Ta", "Ta", "Ta", "Ta", "N", "N", "N", "N", "N", "N", "N", "N", "N", "N", "Ta", "Ta", "Ta", "Ta", "Ta", "Ta", "Ta", "Ta", "Ta", "Ta", "N", "N", "N", "N", "N", "N", "N", "N", "N", "N", "Ta", "Ta", "Ta", "Ta", "Ta", "Ta", "Ta", "Ta", "Ta", "Ta"], "cartesian_positions_angstrom": [[-7.491, 0.522, -15.836], [-9.009, 2.924, -15.764], [-4.368, 0.36, -15.641], [-5.906, 2.854, -15.686], [-13.512, 0.484, -15.623], [-1.322, 0.41, -15.577], [-10.555, 0.543, -15.598], [-2.914, 2.74, -15.514], [-12.128, 2.946, -15.456], [-15.132, 2.914, -15.528], [-7.507, 4.03, -14.716], [-4.396, 3.843, -14.525], [-10.503, 4.001, -14.525], [-1.432, 3.913, -14.4], [-13.671, 4.056, -14.344], [-5.99, 0.976, -14.382], [-2.806, 0.99, -14.164], [-8.903, 1.175, -14.331], [-12.099, 1.12, -14.17], [-15.098, 1.049, -14.202], [-7.375, 2.208, -13.403], [-4.466, 1.926, -13.239], [-6.004, 4.67, -13.33], [-10.412, 2.134, -13.213], [-1.402, 2.035, -13.109], [-13.59, 2.102, -13.099], [-8.959, 4.922, -13.25], [-15.245, 4.779, -13.052], [-12.001, 4.85, -13.096], [-3.057, 4.718, -13.082], [-6.69, 3.401, -12.259], [-4.855, 2.4, -11.56], [-10.124, 2.699, -11.557], [-8.571, 4.367, -11.594], [-1.588, 2.627, -11.446], [-13.567, 2.696, -11.435], [-15.301, 4.15, -11.405], [-3.337, 4.093, -11.445], [-11.849, 4.181, -11.455], [-5.652, 1.205, -9.706], [-7.825, 0.143, -9.728], [-9.744, 1.455, -9.604], [-1.862, 1.331, -9.529], [-13.49, 1.381, -9.516], [-15.357, 5.442, -9.492], [-3.72, 5.357, -9.541], [-11.602, 0.041, -9.545], [-5.78, 2.692, -7.819], [-7.698, 4.125, -7.827], [-1.891, 2.704, -7.639], [-9.644, 2.805, -7.701], [-13.46, 2.751, -7.628], [-11.566, 4.116, -7.649], [-15.379, 4.063, -7.619], [-3.824, 3.999, -7.666], [-13.459, 1.359, -5.745], [-9.594, 1.382, -5.801], [-5.789, 1.378, -5.824], [-1.929, 1.329, -5.748], [-11.527, 0.031, -5.746], [-7.684, -0.022, -5.821], [-3.872, -0.015, -5.782], [0.006, 0.005, -5.737], [-11.539, 4.08, -3.846], [-7.693, 4.08, -3.846], [-3.846, 4.08, -3.846], [0.0, 4.08, -3.846], [-9.616, 2.72, -3.846], [-5.77, 2.72, -3.846], [-1.923, 2.72, -3.846], [-13.462, 2.72, -3.846], [-9.616, 1.36, -1.923], [-5.77, 1.36, -1.923], [-1.923, 1.36, -1.923], [-13.462, 1.36, -1.923], [-7.693, 0.0, -1.923], [-3.846, 0.0, -1.923], [0.0, 0.0, -1.923], [-11.539, 0.0, -1.923], [-7.693, 4.08, 0.0], [-3.846, 4.08, 0.0], [0.0, 4.08, 0.0], [-11.539, 4.08, 0.0], [-5.77, 2.72, 0.0], [-1.923, 2.72, 0.0], [-13.462, 2.72, 0.0], [-9.616, 2.72, 0.0], [-5.77, 1.36, 1.923], [-1.923, 1.36, 1.923], [-13.462, 1.36, 1.923], [-9.616, 1.36, 1.923], [-3.846, 0.0, 1.923], [0.0, 0.0, 1.923], [-11.539, 0.0, 1.923], [-7.693, 0.0, 1.923], [-3.846, 4.08, 3.846], [0.0, 4.08, 3.846], [-11.539, 4.08, 3.846], [-7.693, 4.08, 3.846], [-1.923, 2.72, 3.846], [-13.462, 2.72, 3.846], [-9.616, 2.72, 3.846], [-5.77, 2.72, 3.846], [-1.917, 1.343, 5.741], [-13.443, 1.369, 5.782], [-9.622, 1.376, 5.812], [-5.791, 1.358, 5.769], [0.018, 0.005, 5.754], [-11.529, -0.013, 5.798], [-7.713, -0.011, 5.788], [-3.855, 0.009, 5.75], [-3.843, 4.049, 7.629], [-15.391, 4.058, 7.647], [-1.923, 2.71, 7.635], [-5.782, 2.728, 7.685], [-13.454, 2.733, 7.71], [-7.72, 4.081, 7.734], [-11.525, 4.102, 7.766], [-9.63, 2.687, 7.802], [-3.818, 5.417, 9.515], [-0.044, 5.426, 9.541], [-5.718, 1.321, 9.562], [-1.934, 1.345, 9.534], [-13.525, 1.328, 9.597], [-7.668, 0.035, 9.645], [-11.591, 0.023, 9.714], [-9.625, 1.391, 9.82], [-3.746, 4.07, 11.413], [-0.064, 4.062, 11.432], [-7.352, 4.038, 11.464], [-5.539, 2.649, 11.462], [-1.913, 2.69, 11.442], [-13.62, 2.659, 11.512], [-11.95, 4.219, 11.686], [-9.212, 2.727, 11.784], [-10.395, 3.836, 12.402], [-0.253, 5.324, 13.371], [-7.022, 5.276, 13.392], [-3.741, 5.333, 13.355], [-1.995, 1.342, 13.352], [-5.403, 1.434, 13.456], [-14.05, 1.526, 13.512], [-8.749, 1.306, 13.548], [-12.496, 5.401, 13.638], [-10.266, 5.053, 13.67], [-0.487, 4.702, 15.01], [-6.831, 4.634, 15.029], [-3.746, 4.654, 14.996], [-2.131, 1.92, 15.019], [-5.31, 1.958, 15.138], [-12.908, 4.641, 15.196], [-14.415, 1.997, 15.176], [-8.428, 1.867, 15.196], [-9.928, 4.57, 15.307], [-11.428, 1.923, 15.42], [-3.604, 2.93, 16.058], [-0.731, 3.009, 16.207], [-6.907, 2.939, 16.288], [-9.844, 2.812, 16.373], [-12.927, 2.89, 16.191], [-2.08, 5.388, 16.227], [-5.291, 5.522, 16.363], [-14.428, 5.562, 16.471], [-8.265, 5.37, 16.373], [-11.465, 0.134, 16.523], [-3.684, 1.038, 17.348], [-0.724, 1.162, 17.518], [-6.825, 1.112, 17.546], [-5.171, 3.606, 17.467], [-2.383, 3.677, 17.622], [-9.791, 0.937, 17.511], [-8.491, 3.74, 17.746], [-14.482, 3.579, 17.561], [-12.905, 1.205, 17.667], [-11.452, 3.687, 17.702], [-6.792, 4.604, 18.631], [-5.185, 1.852, 18.762], [-10.017, 4.802, 18.951], [-8.421, 1.918, 18.816], [-13.068, 4.725, 18.762], [-11.243, 1.886, 18.883], [-0.723, 4.625, 18.529], [-14.496, 1.816, 18.826], [-3.871, 4.765, 18.821], [-2.379, 1.837, 18.773], [-5.552, 0.246, 20.079], [-3.751, 2.9, 20.102], [-8.263, 0.159, 20.052], [-6.852, 2.869, 20.122], [-11.644, 0.159, 20.167], [-9.892, 2.832, 20.228], [-14.667, 0.14, 20.061], [-12.942, 2.806, 20.141], [-2.103, 0.14, 19.985], [-0.719, 2.868, 20.066], [-8.494, 3.919, 21.408], [-6.907, 1.004, 21.582], [-11.38, 3.874, 21.456], [-9.955, 0.866, 21.43], [-14.488, 3.861, 21.272], [-13.096, 0.947, 21.511], [-2.21, 3.943, 21.342], [-0.729, 1.01, 21.485], [-5.262, 3.915, 21.25], [-3.818, 0.938, 21.248], [-6.847, 4.45, 22.657], [-5.276, 2.058, 22.54], [-9.941, 4.59, 22.91], [-8.496, 2.056, 22.689], [-12.971, 4.451, 22.767], [-11.42, 1.966, 22.678], [-0.619, 4.502, 22.66], [-14.584, 2.123, 22.607], [-3.852, 4.644, 22.685], [-2.369, 2.087, 22.508], [-9.928, 2.8, 24.25], [-8.292, 0.183, 23.849], [-13.028, 2.641, 24.079], [-11.566, 0.19, 23.96], [-0.781, 2.727, 23.971], [-14.534, 0.155, 23.738], [-3.886, 2.825, 24.03], [-2.187, 0.194, 23.663], [-6.836, 2.738, 24.084], [-5.474, 0.221, 23.831]]}}, {"contact_face": "(110)", "contact_strains_percent": [1.0, 1.0], "area_angstrom2": 41.8, "formula": "N29Si55Ta23", "electron_barrier_eV": 0.48, "hole_barrier_eV": 0.64, "interface_energy_J_per_m2": 0.45, "rough_electron_barriers_at_the_semiconductors_upper_and_lower_faces_from_the_field_in_its_middle_eV": [0.41, 0.56], "k_mesh": [6, 4, 1], "largest_force_eV_per_angstrom": 0.114, "relaxation_settled": true, "thickest_mixed_layer_angstrom": 0.7, "contact_atoms": 52, "contact_atoms_over_3.6_angstrom_from_the_semiconductors": 33, "structure_from_the_learned_potential": {"lattice_angstrom": [[0.0, 5.44, 0.0], [-7.693, 0.0, 0.0], [3.385, -1.463, 39.864]], "species": ["Ta", "Ta", "Ta", "N", "N", "N", "Ta", "N", "N", "N", "Ta", "Ta", "Ta", "N", "N", "N", "Si", "Si", "Si", "N", "Si", "Si", "Si", "Si", "Si", "Si", "Si", "Si", "Si", "Si", "Si", "Si", "Si", "Si", "Si", "Si", "Si", "Si", "Si", "Si", "Si", "Si", "Si", "Si", "Si", "Si", "Si", "Si", "Si", "Si", "Si", "Si", "Si", "Si", "Si", "Si", "Si", "Si", "Si", "Si", "Si", "Si", "Si", "Si", "Si", "Si", "Si", "Si", "Si", "N", "Si", "Si", "Si", "Ta", "N", "N", "N", "Ta", "Ta", "N", "N", "N", "Ta", "N", "N", "N", "Ta", "Ta", "Ta", "N", "N", "N", "Ta", "Ta", "Ta", "N", "N", "N", "Ta", "Ta", "Ta", "N", "N", "N", "Ta", "Ta", "Ta"], "cartesian_positions_angstrom": [[-3.016, 4.446, -17.722], [-0.478, 0.856, -17.64], [-5.481, 2.751, -17.558], [-4.31, 0.826, -17.68], [-1.656, 2.696, -17.636], [-6.828, 4.496, -17.575], [-3.114, 1.928, -16.178], [-1.796, 0.042, -16.212], [-6.922, 1.911, -16.179], [-4.354, 3.712, -16.056], [-5.774, 0.232, -16.086], [-0.389, 3.711, -15.946], [-2.95, 4.537, -14.845], [-4.274, 0.83, -14.806], [-6.988, 4.79, -14.664], [-1.817, 2.754, -14.645], [-1.698, 1.52, -13.375], [-7.308, 0.26, -13.211], [-4.252, 0.872, -13.072], [-5.952, 1.293, -12.728], [-3.909, 4.068, -11.847], [-5.85, 2.612, -11.555], [-1.889, 2.828, -11.473], [-7.652, 4.141, -11.468], [-3.856, 5.404, -9.765], [-1.935, 1.357, -9.629], [-7.661, 0.037, -9.559], [-5.731, 1.386, -9.557], [-3.832, 4.095, -7.758], [-1.933, 2.709, -7.697], [-0.001, 4.073, -7.674], [-5.747, 2.741, -7.66], [-5.759, 1.357, -5.762], [-1.926, 1.362, -5.768], [-3.839, -0.005, -5.795], [-0.001, 0.004, -5.762], [-3.846, 4.08, -3.846], [0.0, 4.08, -3.846], [-1.923, 2.72, -3.846], [-5.77, 2.72, -3.846], [-1.923, 1.36, -1.923], [-5.77, 1.36, -1.923], [0.0, 0.0, -1.923], [-3.846, 0.0, -1.923], [0.0, 4.08, 0.0], [-3.846, 4.08, 0.0], [-5.77, 2.72, 0.0], [-1.923, 2.72, 0.0], [-5.77, 1.36, 1.923], [-1.923, 1.36, 1.923], [-3.846, 0.0, 1.923], [0.0, 0.0, 1.923], [-3.846, 4.08, 3.846], [0.0, 4.08, 3.846], [-1.923, 2.72, 3.846], [-5.77, 2.72, 3.846], [-1.949, 1.332, 5.709], [-5.752, 1.356, 5.776], [0.008, 0.011, 5.77], [-3.864, -0.043, 5.841], [-1.938, 2.763, 7.538], [-5.769, 2.689, 7.719], [-7.671, 4.038, 7.66], [-3.876, 4.086, 7.868], [-1.844, 1.265, 9.268], [-7.691, -0.106, 9.611], [-5.887, 1.382, 9.677], [-3.84, 0.19, 9.804], [-1.827, 2.534, 11.104], [-3.61, 5.237, 11.561], [-0.262, 4.125, 11.643], [-6.076, 2.6, 11.714], [-3.839, 3.494, 11.789], [-2.594, 0.82, 12.913], [-0.929, 4.993, 13.074], [-6.162, 1.529, 13.118], [-3.436, 2.896, 13.369], [-7.269, 0.542, 14.402], [-4.972, 2.386, 14.651], [-0.982, 2.132, 14.705], [-6.111, 4.094, 14.682], [-3.527, 0.366, 14.67], [-2.216, 3.977, 14.686], [-0.814, 4.889, 16.117], [-6.068, 1.19, 16.086], [-3.467, 2.986, 16.175], [-7.34, 3.041, 16.14], [-4.706, 4.857, 16.104], [-2.173, 1.157, 16.198], [-3.685, 0.523, 17.695], [-1.087, 2.354, 17.689], [-6.139, 4.211, 17.698], [-2.318, 4.153, 17.615], [-7.438, 0.532, 17.649], [-4.943, 2.314, 17.594], [-3.488, 3.011, 19.127], [-0.902, 4.837, 19.191], [-5.993, 1.233, 19.226], [-2.217, 1.202, 19.142], [-7.318, 3.037, 19.139], [-4.721, 4.872, 19.244], [-3.568, 0.595, 20.758], [-1.104, 2.349, 20.619], [-6.229, 4.16, 20.648], [-2.371, 4.128, 20.731], [-7.462, 0.529, 20.737], [-4.854, 2.362, 20.752]]}, "structure_relaxed_in_r2scan": {"lattice_angstrom": [[0.0, 5.44, 0.0], [-7.693, 0.0, 0.0], [3.329, -1.37, 39.931]], "species": ["Ta", "Ta", "Ta", "N", "N", "N", "Ta", "N", "N", "N", "Ta", "Ta", "Ta", "N", "N", "N", "Si", "Si", "Si", "N", "Si", "Si", "Si", "Si", "Si", "Si", "Si", "Si", "Si", "Si", "Si", "Si", "Si", "Si", "Si", "Si", "Si", "Si", "Si", "Si", "Si", "Si", "Si", "Si", "Si", "Si", "Si", "Si", "Si", "Si", "Si", "Si", "Si", "Si", "Si", "Si", "Si", "Si", "Si", "Si", "Si", "Si", "Si", "Si", "Si", "Si", "Si", "Si", "Si", "N", "Si", "Si", "Si", "Ta", "N", "N", "N", "Ta", "Ta", "N", "N", "N", "Ta", "N", "N", "N", "Ta", "Ta", "Ta", "N", "N", "N", "Ta", "Ta", "Ta", "N", "N", "N", "Ta", "Ta", "Ta", "N", "N", "N", "Ta", "Ta", "Ta"], "cartesian_positions_angstrom": [[-3.035, 4.422, -17.717], [-0.529, 0.743, -17.647], [-5.442, 2.728, -17.508], [-4.264, 0.839, -17.743], [-1.731, 2.629, -17.666], [-6.784, 4.464, -17.632], [-3.127, 1.954, -16.184], [-1.776, -0.034, -16.2], [-6.933, 1.844, -16.201], [-4.387, 3.712, -16.051], [-5.75, 0.186, -16.165], [-0.281, 3.648, -15.987], [-2.94, 4.502, -14.875], [-4.269, 0.806, -14.826], [-6.962, 4.752, -14.686], [-1.794, 2.747, -14.664], [-1.695, 1.468, -13.402], [-7.302, 0.23, -13.24], [-4.246, 0.82, -13.087], [-5.939, 1.257, -12.738], [-3.957, 4.065, -11.813], [-5.864, 2.588, -11.562], [-1.916, 2.826, -11.522], [-7.667, 4.121, -11.503], [-3.877, 5.405, -9.751], [-1.948, 1.36, -9.657], [-7.672, 0.027, -9.585], [-5.752, 1.385, -9.56], [-3.839, 4.096, -7.752], [-1.941, 2.702, -7.712], [-0.017, 4.077, -7.689], [-5.76, 2.745, -7.663], [-5.767, 1.359, -5.764], [-1.93, 1.366, -5.773], [-3.843, -0.001, -5.794], [-0.008, 0.002, -5.769], [-3.846, 4.08, -3.846], [0.0, 4.08, -3.846], [-1.923, 2.72, -3.846], [-5.77, 2.72, -3.846], [-1.923, 1.36, -1.923], [-5.77, 1.36, -1.923], [0.0, 0.0, -1.923], [-3.846, 0.0, -1.923], [0.0, 4.08, 0.0], [-3.846, 4.08, 0.0], [-5.77, 2.72, 0.0], [-1.923, 2.72, 0.0], [-5.77, 1.36, 1.923], [-1.923, 1.36, 1.923], [-3.846, 0.0, 1.923], [0.0, 0.0, 1.923], [-3.846, 4.08, 3.846], [0.0, 4.08, 3.846], [-1.923, 2.72, 3.846], [-5.77, 2.72, 3.846], [-1.94, 1.339, 5.714], [-5.737, 1.359, 5.776], [0.022, 0.017, 5.774], [-3.852, -0.041, 5.846], [-1.925, 2.778, 7.537], [-5.75, 2.687, 7.72], [-7.65, 4.042, 7.661], [-3.865, 4.099, 7.892], [-1.814, 1.271, 9.252], [-7.676, -0.111, 9.616], [-5.873, 1.378, 9.68], [-3.809, 0.213, 9.811], [-1.866, 2.542, 11.092], [-3.564, 5.277, 11.576], [-0.284, 4.107, 11.637], [-6.086, 2.621, 11.708], [-3.855, 3.532, 11.766], [-2.533, 0.844, 12.961], [-0.924, 4.978, 13.076], [-6.173, 1.528, 13.102], [-3.487, 2.885, 13.349], [-7.258, 0.549, 14.372], [-4.975, 2.407, 14.676], [-1.037, 2.033, 14.636], [-6.115, 4.075, 14.73], [-3.49, 0.328, 14.666], [-2.271, 3.906, 14.728], [-0.859, 4.877, 16.075], [-6.067, 1.135, 16.031], [-3.562, 2.888, 16.205], [-7.368, 2.975, 16.128], [-4.644, 4.838, 16.118], [-2.17, 1.183, 16.269], [-3.64, 0.547, 17.73], [-1.095, 2.364, 17.745], [-6.147, 4.155, 17.717], [-2.373, 4.09, 17.544], [-7.458, 0.513, 17.578], [-5.098, 2.242, 17.608], [-3.618, 3.026, 19.141], [-0.992, 4.854, 19.146], [-6.032, 1.254, 19.257], [-2.272, 1.244, 19.273], [-7.377, 3.018, 19.2], [-4.674, 4.938, 19.256], [-3.625, 0.621, 20.871], [-1.158, 2.409, 20.72], [-6.251, 4.173, 20.637], [-2.454, 4.181, 20.69], [-7.538, 0.566, 20.603], [-4.882, 2.368, 20.874]]}}, {"contact_face": "(111)", "contact_strains_percent": [3.1, 1.0], "area_angstrom2": 104.6, "formula": "N73Si130Ta60", "electron_barrier_eV": 0.42, "hole_barrier_eV": 0.7, "interface_energy_J_per_m2": 0.65, "rough_electron_barriers_at_the_semiconductors_upper_and_lower_faces_from_the_field_in_its_middle_eV": [0.36, 0.47], "k_mesh": [4, 2, 1], "largest_force_eV_per_angstrom": 0.223, "relaxation_settled": false, "thickest_mixed_layer_angstrom": 0.7, "contact_atoms": 133, "contact_atoms_over_3.6_angstrom_from_the_semiconductors": 84, "structure_from_the_learned_potential": {"lattice_angstrom": [[-7.693, 5.44, 0.0], [-3.846, -10.879, 0.0], [0.572, -1.841, 38.371]], "species": ["N", "N", "N", "N", "N", "N", "N", "N", "N", "N", "N", "N", "Ta", "Ta", "Ta", "Ta", "Ta", "Ta", "Ta", "Ta", "Ta", "Ta", "Ta", "Ta", "N", "N", "N", "N", "N", "N", "N", "N", "N", "N", "N", "N", "Si", "Si", "Si", "Si", "Si", "Si", "Si", "Si", "Si", "Si", "N", "Si", "Si", "Si", "Si", "Si", "Si", "Si", "Si", "Si", "Si", "Si", "Si", "Si", "Si", "Si", "Si", "Si", "Si", "Si", "Si", "Si", "Si", "Si", "Si", "Si", "Si", "Si", "Si", "Si", "Si", "Si", "Si", "Si", "Si", "Si", "Si", "Si", "Si", "Si", "Si", "Si", "Si", "Si", "Si", "Si", "Si", "Si", "Si", "Si", "Si", "Si", "Si", "Si", "Si", "Si", "Si", "Si", "Si", "Si", "Si", "Si", "Si", "Si", "Si", "Si", "Si", "Si", "Si", "Si", "Si", "Si", "Si", "Si", "Si", "Si", "Si", "Si", "Si", "Si", "Si", "Si", "Si", "Si", "Si", "Si", "Si", "Si", "Si", "Si", "Si", "Si", "Si", "Si", "Si", "Si", "Si", "Si", "Si", "Si", "Si", "Si", "Si", "Si", "Si", "Si", "Si", "Si", "Si", "Si", "Si", "Si", "Si", "Si", "Si", "Si", "Si", "Si", "Si", "Si", "Si", "N", "N", "N", "N", "N", "N", "N", "N", "N", "N", "N", "N", "Ta", "Ta", "Ta", "Ta", "Ta", "Ta", "Ta", "Ta", "Ta", "Ta", "Ta", "Ta", "N", "N", "N", "N", "N", "N", "N", "N", "N", "N", "N", "N", "Ta", "Ta", "Ta", "Ta", "Ta", "Ta", "Ta", "Ta", "Ta", "Ta", "Ta", "Ta", "N", "N", "N", "N", "N", "N", "N", "N", "N", "N", "N", "N", "Ta", "Ta", "Ta", "Ta", "Ta", "Ta", "Ta", "Ta", "Ta", "Ta", "Ta", "Ta", "N", "N", "N", "N", "N", "N", "N", "N", "N", "N", "N", "N", "Ta", "Ta", "Ta", "Ta", "Ta", "Ta", "Ta", "Ta", "Ta", "Ta", "Ta", "Ta"], "cartesian_positions_angstrom": [[-5.581, 0.78, -15.598], [-6.255, -5.587, -15.584], [-3.196, -4.231, -15.512], [-3.995, -10.477, -15.561], [-6.331, -8.786, -15.503], [-8.269, -0.537, -15.517], [-9.065, -6.932, -15.54], [-5.965, -2.31, -15.518], [-8.2, 2.458, -15.552], [-3.751, -7.383, -15.527], [-2.823, -1.039, -15.433], [-8.731, -3.72, -15.344], [-7.284, -7.128, -14.389], [-9.509, -1.961, -14.328], [-4.043, -2.597, -14.32], [-6.866, -3.896, -14.267], [-4.417, -5.593, -14.278], [-3.669, 0.642, -14.298], [-6.286, 2.443, -14.243], [-9.851, -5.322, -14.213], [-4.576, -9.058, -14.087], [-6.43, -0.616, -14.156], [-1.012, -1.174, -14.215], [-9.166, 0.931, -14.135], [-5.44, -7.284, -13.377], [-1.848, 0.461, -13.286], [-7.623, -2.067, -13.285], [-7.332, 0.932, -13.294], [-2.153, -2.773, -13.227], [-7.96, -5.401, -13.181], [-4.628, -0.851, -13.072], [-4.441, 2.225, -13.149], [-10.448, -3.554, -13.033], [-6.964, 4.039, -12.968], [-2.704, -5.856, -13.006], [-5.187, -3.931, -12.993], [-5.599, -7.125, -11.658], [-7.643, -6.03, -11.577], [-7.671, -2.086, -11.532], [-2.029, -2.46, -11.508], [-4.12, -1.328, -11.419], [-9.859, -3.001, -11.428], [-3.355, -6.475, -11.411], [-4.226, 2.578, -11.446], [-7.481, 3.725, -11.308], [-5.556, -3.159, -11.402], [-6.368, -8.537, -10.933], [-7.645, -0.078, -9.947], [-5.848, 1.582, -9.904], [-1.821, -4.021, -9.695], [-0.084, -0.054, -9.645], [-2.084, 1.291, -9.627], [-4.046, 0.024, -9.511], [-9.764, -4.135, -9.425], [-3.658, -5.371, -9.408], [-7.733, -5.273, -9.417], [-5.661, -4.197, -9.378], [-7.658, -1.289, -7.825], [-5.813, 2.713, -7.787], [-1.874, -2.721, -7.71], [-5.761, -8.199, -7.7], [-7.707, 4.11, -7.674], [-3.831, -1.382, -7.655], [-7.706, -6.86, -7.701], [-9.592, -2.666, -7.631], [-3.827, -6.833, -7.614], [-5.759, -2.679, -7.628], [-5.791, -4.084, -5.749], [-5.776, 1.369, -5.818], [-1.917, -4.082, -5.783], [-5.76, -9.517, -5.758], [-9.586, -4.081, -5.754], [-3.84, 0.012, -5.763], [-7.695, -5.473, -5.779], [0.014, 0.021, -5.755], [-3.857, -5.421, -5.745], [-7.688, -0.006, -5.816], [-3.846, -1.36, -3.846], [-7.693, -6.8, -3.846], [-7.693, 4.08, -3.846], [-3.846, -6.8, -3.846], [-7.693, -1.36, -3.846], [-5.77, -8.159, -3.846], [-5.77, -2.72, -3.846], [-9.616, -2.72, -3.846], [-1.923, -2.72, -3.846], [-5.77, 2.72, -3.846], [-5.77, -9.519, -1.923], [-5.77, -4.08, -1.923], [-9.616, -4.08, -1.923], [-1.923, -4.08, -1.923], [-5.77, 1.36, -1.923], [-3.846, -5.44, -1.923], [-3.846, 0.0, -1.923], [-7.693, 0.0, -1.923], [0.0, 0.0, -1.923], [-7.693, -5.44, -1.923], [-3.846, -6.8, 0.0], [-3.846, -1.36, 0.0], [-7.693, -1.36, 0.0], [-7.693, 4.08, 0.0], [-7.693, -6.8, 0.0], [-1.923, -2.72, 0.0], [-5.77, -8.159, 0.0], [-5.77, 2.72, 0.0], [-9.616, -2.72, 0.0], [-5.77, -2.72, 0.0], [-1.923, -4.08, 1.923], [-5.77, -9.519, 1.923], [-5.77, 1.36, 1.923], [-9.616, -4.08, 1.923], [-5.77, -4.08, 1.923], [0.0, 0.0, 1.923], [-3.846, -5.44, 1.923], [-7.693, -5.44, 1.923], [-7.693, 0.0, 1.923], [-3.846, 0.0, 1.923], [-7.693, 4.08, 3.846], [-3.846, -6.8, 3.846], [-7.693, -6.8, 3.846], [-7.693, -1.36, 3.846], [-3.846, -1.36, 3.846], [-9.616, -2.72, 3.846], [-1.923, -2.72, 3.846], [-5.77, -2.72, 3.846], [-5.77, 2.72, 3.846], [-5.77, -8.159, 3.846], [-9.629, -4.058, 5.765], [-1.942, -4.094, 5.777], [-5.771, -4.086, 5.778], [-5.764, 1.373, 5.802], [-5.758, -9.547, 5.736], [-7.68, 0.008, 5.779], [0.006, -0.025, 5.765], [-3.853, 0.002, 5.776], [-7.712, -5.415, 5.736], [-3.86, -5.456, 5.802], [-7.69, -6.825, 7.598], [-7.732, 3.994, 7.651], [-9.593, -2.637, 7.654], [-5.788, -8.14, 7.604], [-3.893, -1.348, 7.71], [-7.628, -1.335, 7.719], [-5.737, -2.75, 7.722], [-1.998, -2.752, 7.716], [-3.864, -6.776, 7.782], [-5.767, 2.69, 7.782], [-3.928, -10.744, 9.344], [-9.561, -4.223, 9.346], [-7.54, -5.359, 9.39], [-2.098, 1.28, 9.405], [-7.681, 0.091, 9.616], [-1.952, -4.177, 9.614], [-3.945, -0.057, 9.689], [-5.678, -4.044, 9.71], [-5.76, 1.509, 9.877], [-3.859, -5.607, 9.879], [-7.804, 4.52, 11.348], [-7.354, -6.488, 11.378], [-9.536, -3.2, 11.377], [-6.154, -8.444, 11.378], [-8.063, -1.372, 11.384], [-1.588, -2.738, 11.41], [-3.696, -1.608, 11.503], [-5.684, 3.481, 11.49], [-5.94, -2.49, 11.525], [-3.952, -7.572, 11.496], [-0.425, -0.089, 12.913], [-6.736, -5.893, 12.976], [-9.209, -3.965, 12.968], [-2.928, 1.831, 12.983], [-8.647, -0.88, 13.023], [-8.664, 2.23, 13.027], [-3.458, -1.275, 13.222], [-6.208, -2.758, 13.248], [-5.669, 3.517, 13.242], [-5.934, 0.474, 13.263], [-3.979, -7.57, 13.25], [-3.728, -4.519, 13.268], [-4.111, 0.484, 14.057], [-6.867, 2.073, 14.159], [-4.866, -5.902, 14.093], [-1.886, -4.78, 14.167], [-7.438, -4.24, 14.163], [-10.231, -5.512, 14.166], [-4.402, -2.885, 14.357], [-4.978, -9.343, 14.151], [-1.537, -1.441, 14.287], [-6.958, -0.973, 14.26], [-9.808, -2.324, 14.303], [-7.642, -7.426, 14.315], [-7.268, 3.814, 15.453], [-5.68, -7.604, 15.446], [-2.559, -3.084, 15.43], [-4.972, 1.919, 15.43], [-8.477, -5.725, 15.443], [-5.589, -4.388, 15.465], [-3.122, -6.109, 15.465], [-7.894, -2.526, 15.521], [-2.386, 0.304, 15.445], [-10.956, -3.844, 15.443], [-5.132, -1.06, 15.543], [-7.731, 0.616, 15.542], [-0.487, 0.016, 16.494], [-3.126, 1.986, 16.66], [-3.258, -1.342, 16.591], [-3.742, -4.418, 16.716], [-3.901, -7.663, 16.747], [-5.449, 3.607, 16.688], [-5.891, 0.532, 16.837], [-6.079, -2.708, 16.75], [-6.632, -5.941, 16.54], [-8.479, 2.381, 16.555], [-8.894, -0.898, 16.574], [-9.131, -3.978, 16.538], [-10.15, -5.507, 17.942], [-5.117, -9.26, 17.801], [-1.502, -1.405, 17.912], [-1.762, -4.556, 17.934], [-9.648, -2.419, 17.981], [-7.512, -7.22, 18.084], [-3.917, 0.309, 17.947], [-4.209, -2.671, 18.053], [-4.842, -5.967, 17.859], [-6.748, 2.316, 17.931], [-7.087, -1.061, 17.833], [-7.346, -4.256, 17.846], [-2.111, 0.248, 19.282], [-4.824, 2.041, 19.021], [-5.229, -1.063, 19.145], [-5.456, -4.215, 19.056], [-5.591, -7.551, 19.169], [-7.483, 3.908, 19.22], [-7.505, 0.634, 19.163], [-7.824, -2.535, 19.233], [-8.253, -5.593, 19.346], [-2.427, -2.884, 19.322], [-2.913, -6.165, 19.005], [-10.987, -3.72, 19.108], [-0.177, 0.168, 20.479], [-3.057, 2.011, 20.35], [-3.386, -1.22, 20.358], [-3.613, -4.504, 20.292], [-3.777, -7.493, 20.515], [-5.582, 3.678, 20.367], [-5.679, 0.676, 20.489], [-5.943, -2.676, 20.497], [-6.291, -5.798, 20.399], [-8.215, 2.27, 20.464], [-8.794, -0.801, 20.314], [-9.157, -3.893, 20.331], [-3.822, 0.425, 21.721], [-6.49, 2.237, 21.84], [-6.853, -0.932, 21.488], [-7.257, -4.113, 21.632], [-7.565, -7.159, 21.68], [-1.421, -1.388, 21.54], [-1.782, -4.512, 21.64], [-9.629, -2.346, 21.761], [-9.891, -5.428, 21.722], [-4.116, -2.805, 21.727], [-4.535, -5.86, 21.805], [-4.979, -9.091, 21.56]]}, "structure_relaxed_in_r2scan": {"lattice_angstrom": [[-7.693, 5.44, 0.0], [-3.846, -10.879, 0.0], [0.499, -2.014, 38.365]], "species": ["N", "N", "N", "N", "N", "N", "N", "N", "N", "N", "N", "N", "Ta", "Ta", "Ta", "Ta", "Ta", "Ta", "Ta", "Ta", "Ta", "Ta", "Ta", "Ta", "N", "N", "N", "N", "N", "N", "N", "N", "N", "N", "N", "N", "Si", "Si", "Si", "Si", "Si", "Si", "Si", "Si", "Si", "Si", "N", "Si", "Si", "Si", "Si", "Si", "Si", "Si", "Si", "Si", "Si", "Si", "Si", "Si", "Si", "Si", "Si", "Si", "Si", "Si", "Si", "Si", "Si", "Si", "Si", "Si", "Si", "Si", "Si", "Si", "Si", "Si", "Si", "Si", "Si", "Si", "Si", "Si", "Si", "Si", "Si", "Si", "Si", "Si", "Si", "Si", "Si", "Si", "Si", "Si", "Si", "Si", "Si", "Si", "Si", "Si", "Si", "Si", "Si", "Si", "Si", "Si", "Si", "Si", "Si", "Si", "Si", "Si", "Si", "Si", "Si", "Si", "Si", "Si", "Si", "Si", "Si", "Si", "Si", "Si", "Si", "Si", "Si", "Si", "Si", "Si", "Si", "Si", "Si", "Si", "Si", "Si", "Si", "Si", "Si", "Si", "Si", "Si", "Si", "Si", "Si", "Si", "Si", "Si", "Si", "Si", "Si", "Si", "Si", "Si", "Si", "Si", "Si", "Si", "Si", "Si", "Si", "Si", "Si", "Si", "Si", "N", "N", "N", "N", "N", "N", "N", "N", "N", "N", "N", "N", "Ta", "Ta", "Ta", "Ta", "Ta", "Ta", "Ta", "Ta", "Ta", "Ta", "Ta", "Ta", "N", "N", "N", "N", "N", "N", "N", "N", "N", "N", "N", "N", "Ta", "Ta", "Ta", "Ta", "Ta", "Ta", "Ta", "Ta", "Ta", "Ta", "Ta", "Ta", "N", "N", "N", "N", "N", "N", "N", "N", "N", "N", "N", "N", "Ta", "Ta", "Ta", "Ta", "Ta", "Ta", "Ta", "Ta", "Ta", "Ta", "Ta", "Ta", "N", "N", "N", "N", "N", "N", "N", "N", "N", "N", "N", "N", "Ta", "Ta", "Ta", "Ta", "Ta", "Ta", "Ta", "Ta", "Ta", "Ta", "Ta", "Ta"], "cartesian_positions_angstrom": [[-5.622, 0.64, -15.495], [-6.317, -5.587, -15.518], [-3.09, -4.104, -15.525], [-3.919, -10.291, -15.534], [-6.502, -8.663, -15.538], [-8.325, -0.428, -15.493], [-9.042, -6.726, -15.528], [-6.021, -2.28, -15.476], [-8.19, 2.506, -15.513], [-3.79, -7.356, -15.527], [-2.874, -0.961, -15.441], [-8.806, -3.808, -15.427], [-7.395, -7.116, -14.313], [-9.518, -1.952, -14.413], [-4.086, -2.641, -14.317], [-6.969, -3.816, -14.337], [-4.423, -5.527, -14.343], [-3.729, 0.658, -14.274], [-6.262, 2.462, -14.321], [-9.935, -5.362, -14.126], [-4.611, -8.982, -14.067], [-6.492, -0.536, -14.036], [-1.077, -1.106, -14.303], [-9.259, 0.927, -14.062], [-5.494, -7.226, -13.402], [-1.904, 0.566, -13.283], [-7.686, -2.067, -13.282], [-7.407, 0.953, -13.225], [-2.2, -2.739, -13.243], [-8.032, -5.371, -13.128], [-4.651, -0.847, -13.068], [-4.478, 2.235, -13.104], [-10.483, -3.563, -13.049], [-7.038, 4.108, -12.992], [-2.745, -5.841, -12.991], [-5.298, -3.916, -13.025], [-5.63, -7.113, -11.665], [-7.664, -6.02, -11.534], [-7.717, -2.066, -11.51], [-2.056, -2.431, -11.507], [-4.152, -1.361, -11.41], [-9.9, -2.984, -11.432], [-3.387, -6.484, -11.412], [-4.256, 2.59, -11.392], [-7.525, 3.711, -11.322], [-5.618, -3.148, -11.414], [-6.382, -8.528, -10.935], [-7.666, -0.074, -9.93], [-5.809, 1.524, -9.856], [-1.839, -3.998, -9.69], [-0.085, -0.066, -9.65], [-2.064, 1.295, -9.628], [-4.011, -0.003, -9.504], [-9.781, -4.125, -9.43], [-3.678, -5.36, -9.412], [-7.753, -5.266, -9.371], [-5.689, -4.177, -9.373], [-7.67, -1.283, -7.818], [-5.822, 2.704, -7.78], [-1.873, -2.717, -7.699], [-5.759, -8.213, -7.702], [-7.712, 4.106, -7.672], [-3.823, -1.391, -7.638], [-7.71, -6.883, -7.69], [-9.596, -2.658, -7.642], [-3.835, -6.836, -7.626], [-5.763, -2.657, -7.627], [-5.795, -4.077, -5.758], [-5.786, 1.366, -5.812], [-1.924, -4.085, -5.782], [-5.76, -9.518, -5.754], [-9.584, -4.077, -5.764], [-3.84, 0.017, -5.758], [-7.692, -5.473, -5.782], [0.016, 0.022, -5.759], [-3.864, -5.423, -5.753], [-7.696, -0.01, -5.806], [-3.846, -1.36, -3.846], [-7.693, -6.8, -3.846], [-7.693, 4.08, -3.846], [-3.846, -6.8, -3.846], [-7.693, -1.36, -3.846], [-5.77, -8.159, -3.846], [-5.77, -2.72, -3.846], [-9.616, -2.72, -3.846], [-1.923, -2.72, -3.846], [-5.77, 2.72, -3.846], [-5.77, -9.519, -1.923], [-5.77, -4.08, -1.923], [-9.616, -4.08, -1.923], [-1.923, -4.08, -1.923], [-5.77, 1.36, -1.923], [-3.846, -5.44, -1.923], [-3.846, 0.0, -1.923], [-7.693, 0.0, -1.923], [0.0, 0.0, -1.923], [-7.693, -5.44, -1.923], [-3.846, -6.8, 0.0], [-3.846, -1.36, 0.0], [-7.693, -1.36, 0.0], [-7.693, 4.08, 0.0], [-7.693, -6.8, 0.0], [-1.923, -2.72, 0.0], [-5.77, -8.159, 0.0], [-5.77, 2.72, 0.0], [-9.616, -2.72, 0.0], [-5.77, -2.72, 0.0], [-1.923, -4.08, 1.923], [-5.77, -9.519, 1.923], [-5.77, 1.36, 1.923], [-9.616, -4.08, 1.923], [-5.77, -4.08, 1.923], [0.0, 0.0, 1.923], [-3.846, -5.44, 1.923], [-7.693, -5.44, 1.923], [-7.693, 0.0, 1.923], [-3.846, 0.0, 1.923], [-7.693, 4.08, 3.846], [-3.846, -6.8, 3.846], [-7.693, -6.8, 3.846], [-7.693, -1.36, 3.846], [-3.846, -1.36, 3.846], [-9.616, -2.72, 3.846], [-1.923, -2.72, 3.846], [-5.77, -2.72, 3.846], [-5.77, 2.72, 3.846], [-5.77, -8.159, 3.846], [-9.627, -4.056, 5.77], [-1.939, -4.089, 5.786], [-5.773, -4.09, 5.772], [-5.763, 1.374, 5.793], [-5.752, -9.546, 5.737], [-7.675, 0.006, 5.783], [0.01, -0.031, 5.78], [-3.85, 0.008, 5.772], [-7.712, -5.42, 5.742], [-3.857, -5.453, 5.793], [-7.683, -6.831, 7.605], [-7.722, 3.984, 7.676], [-9.594, -2.623, 7.652], [-5.775, -8.133, 7.6], [-3.887, -1.348, 7.695], [-7.626, -1.336, 7.724], [-5.731, -2.733, 7.697], [-1.994, -2.747, 7.732], [-3.862, -6.765, 7.768], [-5.756, 2.688, 7.77], [-3.915, -10.765, 9.381], [-9.56, -4.209, 9.333], [-7.54, -5.356, 9.386], [-2.077, 1.282, 9.389], [-7.678, 0.09, 9.615], [-1.945, -4.159, 9.637], [-3.924, -0.069, 9.682], [-5.68, -4.022, 9.684], [-5.747, 1.502, 9.849], [-3.864, -5.596, 9.858], [-7.788, 4.531, 11.42], [-7.327, -6.508, 11.363], [-9.512, -3.15, 11.343], [-6.128, -8.425, 11.353], [-8.016, -1.376, 11.385], [-1.579, -2.711, 11.436], [-3.699, -1.632, 11.5], [-5.663, 3.46, 11.464], [-5.927, -2.484, 11.518], [-3.945, -7.559, 11.471], [-0.379, -0.084, 13.002], [-6.686, -5.913, 12.962], [-9.18, -4.002, 12.893], [-2.883, 1.807, 12.943], [-8.606, -0.888, 13.017], [-8.661, 2.214, 13.047], [-3.471, -1.291, 13.231], [-6.187, -2.81, 13.235], [-5.616, 3.503, 13.229], [-5.926, 0.478, 13.181], [-3.988, -7.639, 13.246], [-3.666, -4.55, 13.183], [-4.131, 0.511, 13.912], [-6.882, 2.045, 14.13], [-4.77, -5.895, 14.013], [-1.851, -4.876, 14.143], [-7.429, -4.31, 14.136], [-10.0, -5.524, 14.099], [-4.388, -2.905, 14.397], [-4.996, -9.375, 14.22], [-1.563, -1.465, 14.34], [-6.926, -1.064, 14.326], [-9.824, -2.356, 14.314], [-7.623, -7.436, 14.384], [-7.238, 3.805, 15.385], [-5.678, -7.638, 15.486], [-2.57, -3.188, 15.481], [-4.959, 1.818, 15.387], [-8.452, -5.686, 15.537], [-5.514, -4.485, 15.371], [-3.093, -6.158, 15.445], [-7.953, -2.713, 15.488], [-2.454, 0.267, 15.418], [-10.908, -4.017, 15.38], [-5.144, -1.078, 15.484], [-7.719, 0.724, 15.479], [-0.524, -0.078, 16.545], [-3.137, 1.899, 16.705], [-3.339, -1.362, 16.546], [-3.698, -4.586, 16.823], [-3.855, -7.742, 16.696], [-5.453, 3.534, 16.65], [-5.892, 0.489, 16.863], [-6.071, -2.837, 16.684], [-6.581, -5.92, 16.524], [-8.508, 2.461, 16.61], [-8.734, -0.888, 16.441], [-9.262, -3.979, 16.754], [-10.195, -5.642, 17.914], [-5.119, -9.26, 17.905], [-1.584, -1.464, 17.955], [-1.737, -4.629, 17.914], [-9.597, -2.23, 17.961], [-7.548, -7.212, 17.988], [-4.004, 0.204, 17.968], [-4.22, -2.705, 18.008], [-4.887, -6.194, 17.888], [-6.727, 2.304, 17.897], [-6.974, -1.155, 17.79], [-7.334, -4.251, 17.906], [-2.145, 0.136, 19.286], [-4.834, 1.991, 19.009], [-5.236, -1.166, 19.238], [-5.394, -4.323, 18.964], [-5.847, -7.618, 19.302], [-7.499, 3.866, 19.26], [-7.521, 0.599, 19.063], [-7.832, -2.429, 19.253], [-8.311, -5.685, 19.351], [-2.481, -3.014, 19.328], [-2.975, -6.136, 18.991], [-10.858, -3.753, 18.964], [-0.214, 0.18, 20.398], [-3.184, 1.7, 20.432], [-3.416, -1.334, 20.456], [-3.665, -4.622, 20.351], [-3.862, -7.629, 20.384], [-5.618, 3.573, 20.39], [-5.821, 0.642, 20.438], [-5.999, -2.851, 20.46], [-6.332, -5.735, 20.398], [-8.232, 2.232, 20.416], [-8.778, -0.824, 20.338], [-9.122, -3.875, 20.285], [-4.168, 0.238, 21.805], [-6.591, 2.172, 21.886], [-6.882, -1.05, 21.523], [-7.326, -4.16, 21.65], [-7.5, -7.287, 21.481], [-1.448, -1.412, 21.566], [-1.751, -4.529, 21.567], [-9.798, -2.453, 21.757], [-9.911, -5.463, 21.583], [-4.197, -3.043, 21.737], [-4.59, -6.036, 21.792], [-5.081, -9.169, 21.49]]}}], "notes_on_the_results": {"notes": ["the relaxation of cells 1 and 3 stopped before it had settled, so those values aren't a fully relaxed interface's", "at this strain the contact's ideal crystal is unstable, and distorts in the cell as it does in the bulk; the interface energy is rough, since a thin film needn't distort just as that bulk does, and each 0.03 eV an atom between them is worth about 0.3 J/m², or 56% of the interface energy", "at electron barriers under 0.11 eV the Fermi level is inside r²SCAN's own conduction band, whose electrons may hold the barrier up", "the search could add or remove atoms at the chemical potentials given, as if from a reservoir, and the interface energy includes what that gained; had the two crystals been their only source, with pure elements left over, the same cells would give 1.57 J/m², or less if those elements reacted in turn"]}, "run_times": ["structure search with the learned potential PET-MAD, 5 runs (107 to 263 atoms): 471 to 975 s each on 16 vCPUs (AMD EPYC, Intel Xeon).", "r²SCAN relaxation in our DFT code, 3 runs (107 to 263 atoms): 460 to 2,881 s each on 16 vCPUs (Intel Xeon).", "r²SCAN single point in our DFT code (225 atoms): 1,333 s on 16 vCPUs (Intel Xeon).", "r²SCAN single point in our DFT code, 2 runs (107 to 263 atoms): 123 to 553 s each on 16 vCPUs (AMD EPYC, Intel Xeon).", "r²SCAN single points of the bulk references in our DFT code (2 atoms): 4 s on 16 vCPUs (AMD EPYC).", "relaxation of the strained bulk contact with the learned potential PET-MAD, 3 runs (2 atoms): 15 to 18 s each on 4 vCPUs (AMD EPYC).", "relaxations of a shaken bulk supercell with the learned potential PET-MAD, 3 runs (36 to 96 atoms): 32 to 82 s each on 16 vCPUs (AMD EPYC).", "r²SCAN relaxation of a bulk supercell of the contact in our DFT code, 3 runs (36 to 96 atoms): 112 to 529 s each on 16 vCPUs (Intel Xeon).", "r²SCAN single point of a bulk supercell of the contact in our DFT code, 6 runs (36 to 96 atoms): 25 to 304 s each on 16 vCPUs (AMD EPYC, Intel Xeon)."]}